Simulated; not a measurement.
{"film": "amorphous In–Zn oxide (In:Zn = 1:3)", "defect": "none", "method": "Plane-wave PAW DFT in VASP 6.6.1, with the potentials In_d, Ga_d_GW, Zn, O and H, at 450 eV, in a periodic amorphous cell of about 72 metal atoms, made self-consistent at the one k-point (¼, ¼, ¼). Each run begins with a rough one in PBEsol, which in a charged cell gives a BRMIX warning, as it starts from neutral atoms. Every run is a single point at a structure that r²SCAN relaxed in our DFT code, in a cell that a learned potential had quenched. The O K edge is the absorption of X-rays by one O's 1s electron, in the dipole approximation, as the mean of three polarisations. The cell is made self-consistent, without spin, with a whole 1s electron or half of one taken from that O and from the cell, in the meta-GGA r²SCAN or LAK. With that density held, the empty levels are found at four special k-points. A line's energy is its level, plus the cost in total energy of the whole hole in the same functional, plus one constant for each method, which puts crystalline ZnO's highest peak at 537.6 eV, the median of seven published spectra, which span 1.1 eV. Lines are Gaussians, 1 eV wide at half height, and there are no vibrations or excitations of a second electron. Everything is for 528 to 548 eV. The edge is where the cross-section first reaches 0.25 Mb, the mean energy is weighted by it, and a peak is a maximum that stands out by 3% of the highest. An initial-state shift is the depth of r²SCAN's 1s level with no hole, less the mean in the perfect cell. The O were drawn at random. In, Ga and Zn count as bonded to O within 2.65, 2.35 and 2.5 Å, and to H within 2.45, 2.2 and 2.25, and H to O within 1.3.", "film's_making": "The film is modelled by 7 cubic, periodic and stoichiometric cells of 153 atoms, with no surface and no hydrogen of their own. A learned potential cooled each from a melt, at 30 K/ps from 1,900 to 700 K, at no pressure. Most compositions were cooled more slowly, but those like this one then tend to crystallise. 3 more of this film's cells were dropped for beginning to crystallise. r²SCAN relaxed the cells to zero pressure, though a cube keeps a shear stress of about 1 GPa, and aged them: it put a vacancy (neutral, and +2) or a proton at each O, or a hydride beside each metal atom, relaxed, undid that and relaxed again, and kept any form that was over 0.04 eV lower with no O–O or metal–metal bond. A wider search can still find lower ones. A sputtered or ALD film isn't made so, and its structure may differ.", "known_errors": "At three sites in r²SCAN with a whole hole, a 3×3×3 mesh in place of the four k-points changed the cross-section by 1% on average, and moved the edge and peaks by at most 0.1 eV, though a faint peak can come or go. No larger cell was tried, and no second code has repeated a spectrum.", "lab_check": "Six measured peaks of crystalline β-Ga₂O₃, In₂O₃ and Mg(OH)₂ were compared with our nearest ones. On the scale that we had fixed beforehand, from the highest peaks of ZnO and MgO, r²SCAN's with a whole hole were 1.0 eV off on average, or 30% of the peaks' spacing, which misses our bar of 15%. That matched different peaks of MgO, so after seeing the spectra we set the scale here on ZnO alone. On it the miss is 0.5 eV (15%) with a whole hole in either functional, which is no fresh test. Half a hole does as well on the oxides, but gives no separate first peak in the hydroxide. The heights weren't checked, and we found no measured spectrum of a film like these or of a defect.", "series": "O K edges: perfect cells of amorphous In–Zn oxide (In:Zn = 1:3)", "cell": {"name": "cell 4", "atoms": "In18 Zn54 O81", "side_Å": 12.36, "film's_density_g/cm³": 6.03}, "atoms": [{"O": "atom 73", "neighbours_(and_how_many_O_each_metal_has)": "Zn at 1.96 Å (4 O), Zn at 1.98 Å (4 O), In at 2.06 Å (5 O), Zn at 2.34 Å (5 O)", "initial-state_shift_in_r²SCAN_eV": 0.02, "cross-section_in_Mb_at_every_0.5_eV_from_528_eV": {"r²SCAN, whole hole": "0.00 0.00 0.00 0.00 0.01 0.03 0.09 0.20 0.37 0.56 0.70 0.78 0.89 1.12 1.26 1.08 0.85 0.76 0.62 0.50 0.48 0.51 0.53 0.50 0.47 0.43 0.41 0.42 0.40 0.40 0.42 0.44 0.40 0.38 0.40 0.38 0.34 0.31 0.32 0.35 0.36"}, "peaks_in_eV_(and_Mb)": {"r²SCAN, whole hole": "534.9 (1.26), 538.9 (0.53), 543.4 (0.44)", "r²SCAN, half a hole": "535.0 (1.40), 542.9 (0.55)", "LAK, whole hole": "534.9 (1.24), 538.9 (0.52), 543.5 (0.43)"}, "edge_eV": {"r²SCAN, whole hole": 531.67, "r²SCAN, half a hole": 531.47, "LAK, whole hole": 531.61}, "mean_energy_eV": {"r²SCAN, whole hole": 538.32, "r²SCAN, half a hole": 538.46, "LAK, whole hole": 538.29}}, {"O": "atom 85", "neighbours_(and_how_many_O_each_metal_has)": "Zn at 1.94 Å (4 O), Zn at 2.00 Å (4 O), In at 2.12 Å (6 O), In at 2.15 Å (6 O)", "initial-state_shift_in_r²SCAN_eV": 0.08, "cross-section_in_Mb_at_every_0.5_eV_from_528_eV": {"r²SCAN, whole hole": "0.00 0.00 0.00 0.00 0.00 0.01 0.03 0.07 0.14 0.28 0.47 0.73 1.08 1.20 0.92 0.73 0.71 0.69 0.68 0.80 0.97 0.97 0.89 0.80 0.69 0.55 0.47 0.46 0.44 0.38 0.30 0.28 0.30 0.29 0.28 0.27 0.27 0.28 0.31 0.33 0.33"}, "peaks_in_eV_(and_Mb)": {"r²SCAN, whole hole": "534.3 (1.22), 538.2 (1.00)", "r²SCAN, half a hole": "534.4 (1.13), 538.6 (1.12)", "LAK, whole hole": "534.3 (1.20), 538.2 (0.96)"}, "edge_eV": {"r²SCAN, whole hole": 532.41, "r²SCAN, half a hole": 532.26, "LAK, whole hole": 532.42}, "mean_energy_eV": {"r²SCAN, whole hole": 538.52, "r²SCAN, half a hole": 538.79, "LAK, whole hole": 538.52}}, {"O": "atom 129", "neighbours_(and_how_many_O_each_metal_has)": "Zn at 1.89 Å (4 O), Zn at 1.93 Å (4 O), Zn at 1.95 Å (4 O), Zn at 1.96 Å (4 O)", "initial-state_shift_in_r²SCAN_eV": -0.21, "cross-section_in_Mb_at_every_0.5_eV_from_528_eV": {"r²SCAN, whole hole": "0.00 0.00 0.00 0.00 0.00 0.01 0.03 0.08 0.18 0.31 0.41 0.49 0.66 0.89 1.01 0.92 0.83 0.86 0.86 0.90 0.94 0.87 0.76 0.63 0.52 0.48 0.45 0.43 0.40 0.38 0.41 0.46 0.46 0.42 0.40 0.41 0.41 0.42 0.44 0.44 0.43"}, "peaks_in_eV_(and_Mb)": {"r²SCAN, whole hole": "535.0 (1.01), 537.9 (0.94), 543.7 (0.47)", "r²SCAN, half a hole": "535.1 (0.93), 538.1 (1.12), 543.3 (0.56), 547.0 (0.53)", "LAK, whole hole": "534.9 (0.98), 537.8 (0.90), 543.7 (0.45)"}, "edge_eV": {"r²SCAN, whole hole": 532.27, "r²SCAN, half a hole": 531.99, "LAK, whole hole": 532.16}, "mean_energy_eV": {"r²SCAN, whole hole": 539.09, "r²SCAN, half a hole": 539.35, "LAK, whole hole": 539.04}}, {"O": "atom 118", "neighbours_(and_how_many_O_each_metal_has)": "Zn at 2.02 Å (4 O), Zn at 2.03 Å (4 O), Zn at 2.08 Å (4 O), In at 2.17 Å (6 O)", "initial-state_shift_in_r²SCAN_eV": 0.35, "cross-section_in_Mb_at_every_0.5_eV_from_528_eV": {"r²SCAN, whole hole": "0.00 0.00 0.00 0.00 0.00 0.01 0.03 0.11 0.27 0.51 0.76 1.07 1.35 1.33 1.15 0.92 0.67 0.55 0.53 0.60 0.65 0.61 0.58 0.52 0.43 0.38 0.35 0.35 0.37 0.37 0.35 0.35 0.37 0.37 0.40 0.42 0.41 0.41 0.40 0.38 0.35"}, "peaks_in_eV_(and_Mb)": {"r²SCAN, whole hole": "534.2 (1.38), 537.9 (0.65), 545.5 (0.42)", "r²SCAN, half a hole": "534.8 (1.48), 538.6 (0.81), 546.1 (0.48)", "LAK, whole hole": "534.1 (1.40), 537.9 (0.61), 545.5 (0.42)"}, "edge_eV": {"r²SCAN, whole hole": 531.94, "r²SCAN, half a hole": 531.7, "LAK, whole hole": 531.86}, "mean_energy_eV": {"r²SCAN, whole hole": 538.34, "r²SCAN, half a hole": 538.44, "LAK, whole hole": 538.27}}, {"O": "atom 141", "neighbours_(and_how_many_O_each_metal_has)": "Zn at 2.04 Å (4 O), In at 2.15 Å (5 O), In at 2.18 Å (5 O), In at 2.26 Å (6 O)", "initial-state_shift_in_r²SCAN_eV": 0.7, "cross-section_in_Mb_at_every_0.5_eV_from_528_eV": {"r²SCAN, whole hole": "0.00 0.00 0.00 0.00 0.00 0.00 0.01 0.06 0.24 0.64 1.07 1.26 1.22 1.07 0.93 0.74 0.60 0.61 0.72 0.74 0.68 0.62 0.57 0.50 0.44 0.44 0.44 0.38 0.33 0.32 0.30 0.28 0.29 0.33 0.34 0.35 0.36 0.36 0.37 0.35 0.32"}, "peaks_in_eV_(and_Mb)": {"r²SCAN, whole hole": "533.6 (1.27), 537.3 (0.74), 546.9 (0.37)", "r²SCAN, half a hole": "533.9 (1.31), 537.0 (0.95), 545.4 (0.41)", "LAK, whole hole": "533.6 (1.25), 537.3 (0.71), 546.0 (0.35)"}, "edge_eV": {"r²SCAN, whole hole": 532.01, "r²SCAN, half a hole": 531.81, "LAK, whole hole": 532.0}, "mean_energy_eV": {"r²SCAN, whole hole": 538.12, "r²SCAN, half a hole": 538.2, "LAK, whole hole": 538.1}}, {"O": "atom 75", "neighbours_(and_how_many_O_each_metal_has)": "Zn at 1.88 Å (3 O), Zn at 2.06 Å (4 O), Zn at 2.06 Å (4 O), In at 2.19 Å (6 O)", "initial-state_shift_in_r²SCAN_eV": 0.18, "cross-section_in_Mb_at_every_0.5_eV_from_528_eV": {"r²SCAN, whole hole": "0.00 0.00 0.00 0.00 0.00 0.02 0.06 0.14 0.26 0.48 0.74 0.88 0.84 0.78 0.77 0.83 0.97 1.04 0.96 0.94 0.86 0.74 0.70 0.64 0.54 0.45 0.37 0.31 0.30 0.31 0.33 0.33 0.32 0.31 0.33 0.36 0.38 0.37 0.37 0.36 0.34"}, "peaks_in_eV_(and_Mb)": {"r²SCAN, whole hole": "533.5 (0.88), 536.4 (1.04), 546.0 (0.38)", "r²SCAN, half a hole": "533.5 (0.85), 536.4 (1.17), 546.8 (0.43)", "LAK, whole hole": "533.5 (0.84), 536.4 (1.00), 546.0 (0.37)"}, "edge_eV": {"r²SCAN, whole hole": 531.96, "r²SCAN, half a hole": 531.78, "LAK, whole hole": 531.89}, "mean_energy_eV": {"r²SCAN, whole hole": 538.4, "r²SCAN, half a hole": 538.61, "LAK, whole hole": 538.38}}, {"O": "atom 120", "neighbours_(and_how_many_O_each_metal_has)": "Zn at 1.99 Å (3 O), Zn at 2.02 Å (4 O), In at 2.13 Å (6 O), In at 2.30 Å (6 O)", "initial-state_shift_in_r²SCAN_eV": 0.48, "cross-section_in_Mb_at_every_0.5_eV_from_528_eV": {"r²SCAN, whole hole": "0.00 0.00 0.00 0.00 0.00 0.01 0.04 0.11 0.24 0.49 0.81 1.06 1.20 1.18 1.01 0.80 0.64 0.57 0.55 0.60 0.68 0.75 0.79 0.76 0.68 0.57 0.46 0.37 0.31 0.30 0.30 0.30 0.33 0.34 0.32 0.31 0.31 0.31 0.32 0.32 0.32"}, "peaks_in_eV_(and_Mb)": {"r²SCAN, whole hole": "534.2 (1.21), 539.0 (0.79)", "r²SCAN, half a hole": "534.4 (1.26), 539.3 (0.99)", "LAK, whole hole": "534.3 (1.15), 539.1 (0.74)"}, "edge_eV": {"r²SCAN, whole hole": 532.02, "r²SCAN, half a hole": 531.79, "LAK, whole hole": 531.99}, "mean_energy_eV": {"r²SCAN, whole hole": 538.22, "r²SCAN, half a hole": 538.37, "LAK, whole hole": 538.21}}, {"O": "atom 93", "neighbours_(and_how_many_O_each_metal_has)": "Zn at 1.91 Å (5 O), Zn at 1.99 Å (4 O), Zn at 2.05 Å (4 O), In at 2.11 Å (5 O)", "initial-state_shift_in_r²SCAN_eV": -0.15, "cross-section_in_Mb_at_every_0.5_eV_from_528_eV": {"r²SCAN, whole hole": "0.00 0.00 0.00 0.00 0.01 0.03 0.08 0.19 0.34 0.49 0.56 0.64 0.80 0.81 0.74 0.79 1.00 1.08 0.89 0.66 0.55 0.53 0.60 0.64 0.63 0.56 0.52 0.52 0.50 0.49 0.47 0.45 0.46 0.44 0.40 0.39 0.39 0.38 0.36 0.35 0.34"}, "peaks_in_eV_(and_Mb)": {"r²SCAN, whole hole": "534.3 (0.83), 536.4 (1.09), 539.6 (0.64)", "r²SCAN, half a hole": "534.0 (0.75), 536.4 (1.24), 539.5 (0.78)", "LAK, whole hole": "534.2 (0.79), 536.3 (1.05), 539.6 (0.61)"}, "edge_eV": {"r²SCAN, whole hole": 531.72, "r²SCAN, half a hole": 531.45, "LAK, whole hole": 531.61}, "mean_energy_eV": {"r²SCAN, whole hole": 538.81, "r²SCAN, half a hole": 539.0, "LAK, whole hole": 538.74}}], "mean_spectrum_of_those_atoms": {"cross-section_in_Mb_at_every_0.5_eV_from_528_eV": {"r²SCAN, whole hole": "0.00 0.00 0.00 0.00 0.00 0.01 0.05 0.12 0.26 0.47 0.69 0.86 1.00 1.05 0.97 0.85 0.78 0.77 0.73 0.72 0.73 0.70 0.68 0.62 0.55 0.48 0.43 0.41 0.38 0.37 0.36 0.36 0.36 0.36 0.36 0.36 0.36 0.35 0.36 0.36 0.35", "r²SCAN, half a hole": "0.00 0.00 0.00 0.00 0.01 0.04 0.09 0.19 0.32 0.47 0.64 0.82 0.97 1.06 1.06 0.97 0.94 0.91 0.89 0.89 0.88 0.89 0.88 0.81 0.71 0.62 0.56 0.52 0.48 0.46 0.45 0.44 0.43 0.43 0.42 0.42 0.41 0.41 0.41 0.39 0.39", "LAK, whole hole": "0.00 0.00 0.00 0.00 0.00 0.02 0.06 0.13 0.28 0.49 0.69 0.86 0.99 1.03 0.95 0.82 0.76 0.73 0.68 0.68 0.69 0.66 0.64 0.60 0.53 0.47 0.42 0.39 0.37 0.36 0.35 0.35 0.36 0.35 0.35 0.36 0.35 0.35 0.35 0.35 0.34"}, "peaks_in_eV_(and_Mb)": {"r²SCAN, whole hole": "534.4 (1.05)", "r²SCAN, half a hole": "534.7 (1.07)", "LAK, whole hole": "534.4 (1.03)"}, "edge_eV": {"r²SCAN, whole hole": 531.98, "r²SCAN, half a hole": 531.75, "LAK, whole hole": 531.92}, "mean_energy_eV": {"r²SCAN, whole hole": 538.48, "r²SCAN, half a hole": 538.65, "LAK, whole hole": 538.44}}, "run_times": ["r²SCAN ground state, with core levels and field gradients, in VASP (153 atoms): 417 s on 16 vCPUs (AMD EPYC).", "r²SCAN single point with a core hole, and its absorption at that density, in VASP, 8 runs (153 atoms): 1,036 to 1,671 s each on 16 vCPUs (AMD EPYC, Intel Xeon).", "r²SCAN single point with half a core hole, and its absorption at that density, in VASP, 8 runs (153 atoms): 1,145 to 2,226 s each on 16 vCPUs (AMD EPYC, Intel Xeon).", "LAK single point with a core hole, and its absorption at that density, in VASP, 8 runs (153 atoms): 1,210 to 1,984 s each on 16 vCPUs (AMD EPYC, Intel Xeon).", "LAK ground state, with core levels and field gradients, in VASP (153 atoms): 448 s on 16 vCPUs (AMD EPYC)."]}